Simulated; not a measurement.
{"property": "energy of a planar fault", "host": "BN", "host_structure": "zinc-blende", "fault": "intrinsic stacking fault on (1 1 1)", "series": ["The intrinsic stacking fault on (1 1 1) in zinc-blende crystals", "Planar faults in zinc-blende BN"], "definition": "The energy is the excess over the perfect crystal, for each unit of the fault's area.", "method": "r²SCAN, with plane waves and PAW, in a periodic cell of 46 atoms with no vacuum, and one fault in its 48 Å. The stacking defines the structure, so none was searched for. The atoms and the cell relaxed along the normal, keeping the threefold symmetry. The plane waves faded out smoothly about a cutoff of 510 eV, with Gaussian smearing of 0.01 eV, and energies are taken to zero width. It was relaxed on 11×11×1 k-points, and its energy is on 18×18×1. The DFT code's search for lower electronic states ran on each final structure, and included magnetic ones. HSE06, PBEsol and LDA repeated it as single points on r²SCAN's structures, at 480, 480 and 480 eV. The structures were scaled by 0.999 for PBEsol and 0.992 for LDA, which brings the pure host to that functional's own volume. HSE06 took the coarser mesh, and its energies add r²SCAN's change from that to the finer one. TASK gave band edges alone. There is no spin–orbit coupling, and no vibration or temperature. Neighbours are listed out to 1.91 Å, or to 1.22 times the nearest one's distance if that is more.", "known_errors": "Against measured intrinsic, I2 and single Shockley faults in 20 semiconductors, the median error was 10% (6 mJ/m²) in r²SCAN, 11% in HSE06, 18% in PBEsol and 29% in LDA. r²SCAN missed by a factor of 1.7 to 4.6 in ZnO, where it was low, and in GaN, InN, BeO, ZnS and ZnSe, where it was high. Other stackings' energies weren't checked. Cells half as long again moved 14 faults' energies by 1.2 mJ/m² (0.5%) on average, and at most by 9 (2.5%).", "fault_energy_mJ_per_m2": {"r2SCAN": 208, "HSE06": 209, "PBEsol": 178, "LDA": 191}, "agreement": "The methods agree on the sign. They span 31, or 16% of their mean size.", "beyond_DFT": {"about": "The random-phase approximation on r²SCAN's orbitals, in the DFT code, for unrelaxed and evenly spaced layers in a cell of 16 atoms, on 13×13×2 k-points, at 570 eV with screening to 300. The estimate adds its difference from r²SCAN there to r²SCAN's relaxed energy. On 19 measured faults such estimates had a median error of 16% (4 mJ/m²), against about 10% for r²SCAN.", "in_that_cell_mJ_per_m2": {"r2SCAN": 224, "RPA": 231}, "RPA_estimate_mJ_per_m2": 214}, "band_edges": {"about": "These are one-electron levels of the repeated cell, with no exciton. Each shift is from the perfect crystal's edge, aligned by the atoms' potentials midway between faults, and a narrowing over the gap means that the bands overlap. r²SCAN looked for the edges at the crystal's valleys and along lines of the plane's zone, and the other functionals took its best k-points, which are in the cell's first two reciprocal vectors. A share is a level's within 4 Å of a fault's middle, where 17% of the atoms lie. A level that the fault binds weakly or repels depends on the faults' spacing, and on the field that their steps of potential leave between them. A shift away from the gap comes from the repetition, and a lone fault has none. Against 12 measured falls of an exciton's energy at stacking faults, HSE06's narrowing had a median error of 23% (0.03 eV). It was within 15% for six of seven faults in 4H-SiC and 78% too large for the (4,1) fault, and 31 to 52% too small in GaN, ZnO and GaAs. Other boundaries' levels weren't checked. Cells half as long again moved five narrowings by 0.02 eV (14%) on average, and more than doubled 3C-SiC's, which is polar.", "HSE06": {"perfect_gap_eV": 5.789, "narrowing_eV": 0.0, "last_filled_level": {"shift_eV": 0.037, "share_near_a_fault": 0.52, "k_in_the_plane": [0.0, 0.0]}, "first_empty_level": {"shift_eV": 0.037, "share_near_a_fault": 0.02, "k_in_the_plane": [0.5, 0.5]}}, "r2SCAN": {"perfect_gap_eV": 4.996, "narrowing_eV": -0.001, "last_filled_level": {"shift_eV": 0.035, "share_near_a_fault": 0.52, "k_in_the_plane": [0.0, 0.0]}, "first_empty_level": {"shift_eV": 0.036, "share_near_a_fault": 0.02, "k_in_the_plane": [0.5, 0.5]}}, "TASK": {"perfect_gap_eV": 5.441, "narrowing_eV": 0.0, "last_filled_level": {"shift_eV": 0.037, "share_near_a_fault": 0.5, "k_in_the_plane": [0.0, 0.0]}, "first_empty_level": {"shift_eV": 0.037, "share_near_a_fault": 0.02, "k_in_the_plane": [0.5, 0.5]}}, "agreement_on_the_narrowing": "Every method is within 0.01 of zero."}, "rise_in_an_electron's_potential_energy_across_the_fault_towards_the_cation_face_eV": {"r2SCAN": 0.082, "HSE06": 0.087, "PBEsol": 0.082, "LDA": 0.075}, "at_the_fault_r2SCAN": {"energy_for_each_cell_of_the_plane_meV": 73.1, "area_of_that_cell_ang2": 5.64, "on_the_coarser_mesh_mJ_per_m2": 208, "expansion_along_the_normal_ang": 0.037, "before_relaxing_mJ_per_m2": 224, "layers_by_cubic_or_hexagonal_stacking": "ccccccccccchhcccccccccc", "nearest_inequivalent_atoms": [{"element": "N", "height_ang": -4.45, "stacking": "cubic", "neighbours_ang": "4 B at 1.563", "bader_charge_e": -2.26}, {"element": "B", "height_ang": -3.93, "stacking": "cubic", "neighbours_ang": "4 N at 1.563", "bader_charge_e": 2.26}, {"element": "N", "height_ang": -2.36, "stacking": "cubic", "neighbours_ang": "4 B at 1.564", "bader_charge_e": -2.27}, {"element": "B", "height_ang": -1.84, "stacking": "hexagonal", "neighbours_ang": "3 N at 1.565, 1 N at 1.575", "bader_charge_e": 2.26}, {"element": "N", "height_ang": -0.26, "stacking": "hexagonal", "neighbours_ang": "3 B at 1.566, 1 B at 1.575", "bader_charge_e": -2.26}, {"element": "B", "height_ang": 0.26, "stacking": "hexagonal", "neighbours_ang": "3 N at 1.566, 1 N at 1.574", "bader_charge_e": 2.26}, {"element": "N", "height_ang": 1.84, "stacking": "hexagonal", "neighbours_ang": "3 B at 1.564, 1 B at 1.574", "bader_charge_e": -2.26}, {"element": "B", "height_ang": 2.36, "stacking": "cubic", "neighbours_ang": "4 N at 1.564", "bader_charge_e": 2.27}, {"element": "N", "height_ang": 3.92, "stacking": "cubic", "neighbours_ang": "4 B at 1.563", "bader_charge_e": -2.26}, {"element": "B", "height_ang": 4.45, "stacking": "cubic", "neighbours_ang": "4 N at 1.563", "bader_charge_e": 2.26}]}, "perfect_crystal_r2SCAN": {"space_group": "F-43m (216)", "unstrained_cell_to_which_the_indices_refer": {"a_ang": 3.61, "b_ang": 3.61, "c_ang": 3.61, "alpha": 90.0, "beta": 90.0, "gamma": 90.0}, "bulk_modulus_at_fixed_shape_and_sites_GPa": 391, "unstrained_gap_eV": 5.0, "atoms": [{"element": "N", "neighbours_ang": "4 B at 1.563", "bader_charge_e": -2.26}, {"element": "B", "neighbours_ang": "4 N at 1.563", "bader_charge_e": 2.26}]}, "structure_r2SCAN": {"space_group": "P3m1 (156)", "cell_ang": [[2.552, 0.0, 0.0], [1.276, 2.21, 0.0], [0.0, 0.0, 47.971]], "atoms_ang": ["B 0.000 0.000 -0.018", "N 0.000 0.000 1.545", "B 2.552 1.474 2.066", "N 2.552 1.474 3.629", "B 1.276 0.737 4.150", "N 1.276 0.737 5.713", "B 0.000 0.000 6.234", "N 0.000 0.000 7.797", "B 2.552 1.474 8.318", "N 2.552 1.474 9.882", "B 1.276 0.737 10.402", "N 1.276 0.737 11.966", "B 0.000 0.000 12.487", "N 0.000 0.000 14.050", "B 2.552 1.474 14.571", "N 2.552 1.474 16.134", "B 1.276 0.737 16.655", "N 1.276 0.737 18.218", "B 0.000 0.000 18.739", "N 0.000 0.000 20.302", "B 2.552 1.474 20.823", "N 2.552 1.474 22.385", "B 1.276 0.737 22.911", "N 1.276 0.737 24.486", "B 2.552 1.474 25.014", "N 2.552 1.474 26.589", "B 1.276 0.737 27.113", "N 1.276 0.737 28.675", "B 0.000 0.000 29.196", "N 0.000 0.000 30.759", "B 2.552 1.474 31.280", "N 2.552 1.474 32.843", "B 1.276 0.737 33.364", "N 1.276 0.737 34.927", "B 0.000 0.000 35.448", "N 0.000 0.000 37.011", "B 2.552 1.474 37.532", "N 2.552 1.474 39.095", "B 1.276 0.737 39.616", "N 1.276 0.737 41.179", "B 0.000 0.000 41.700", "N 0.000 0.000 43.263", "B 2.552 1.474 43.784", "N 2.552 1.474 45.348", "B 1.276 0.737 45.868", "N 1.276 0.737 47.432"]}, "run_times": ["r²SCAN relaxation of the perfect crystal, in the DFT code (2 atoms): 6 s on 8 vCPUs (AMD EPYC).", "r²SCAN relaxation of a fault, with single points of it and of the perfect crystal, in the DFT code (46 atoms): 106 s on 16 vCPUs (AMD EPYC).", "HSE06 single points on r²SCAN's structures, in the DFT code (46 atoms): 21 s on one H200.", "PBEsol search for the perfect crystal's volume, in the DFT code (2 atoms): 4 s on 8 vCPUs (AMD EPYC).", "PBEsol single points on r²SCAN's structures, in the DFT code (46 atoms): 50 s on 16 vCPUs (AMD EPYC).", "LDA search for the perfect crystal's volume, in the DFT code (2 atoms): 3 s on 8 vCPUs (AMD EPYC).", "LDA single points on r²SCAN's structures, in the DFT code (46 atoms): 39 s on 16 vCPUs (AMD EPYC).", "TASK single points on r²SCAN's structures, in the DFT code (46 atoms): 69 s on 16 vCPUs (AMD EPYC).", "r²SCAN single points with the RPA's energy, on short unrelaxed cells, in the DFT code (16 atoms): 30 s on one H200."]}